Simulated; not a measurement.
{"formula": "Bi5O7I", "space_group": "C2/m", "property": "electronic permittivity and Born charges", "method": {"name": "HSE06 perturbation theory, with the ions held, on the structure from r²SCAN+rVV10", "program": "dft", "known_error": "In our tests of HSE06 on 19 crystals without moments, the electronic permittivity was typically 2% from the measured one, and at worst 35% too low."}, "notes": ["The indices and the reflectance, at normal incidence, hold well below the gap and above the vibrations, and the polarisability is by Clausius and Mossotti's relation. A single permittivity is a mean over directions, and the single index and the reflectance follow from the mean electronic permittivity. The principal indices are listed lowest first, and the birefringence is their spread.", "Tensors have x along a and y in the plane of a and b, and a Born tensor is that of the atom at its site's listed position, with a row for each direction of the field. An element's sites are numbered in the structure's order.", "The values leave out spin–orbit coupling.", "The remaining notes are on the crystal's structure and ground state.", "Without spin–orbit coupling, a wide gap in r²SCAN+rVV10 of an oxide of Bi is typically within about 10% of the measured edge of absorption.", "With spin–orbit coupling a gap in r²SCAN+rVV10 is usually too narrow, so it needn't be nearer the real one than the gap without."], "caution": "Some of these results are doubtful; see the notes after them.", "values": {"electronic_permittivity": 5.56, "refractive_index": 2.36, "principal_refractive_indices": [2.297, 2.325, 2.446], "birefringence": 0.149, "reflectance_below_the_gap": 0.163, "electronic_polarisability_Å3_per_formula_unit": 35.0, "electronic_permittivity_tensor": [[5.32, 0, -0.06], [0, 5.98, 0], [-0.06, 0, 5.36]], "born_charges_e": [{"site": "Bi1", "mean": 4.21, "tensor": [[3.69, 0, -0.31], [0, 5.07, 0], [-0.59, 0, 3.87]]}, {"site": "Bi2", "mean": 4.25, "tensor": [[3.68, 0, -0.31], [0, 5.04, 0], [-0.11, 0, 4.02]]}, {"site": "Bi3", "mean": 4.19, "tensor": [[3.74, 0, -0.33], [0, 5.05, 0], [-0.19, 0, 3.78]]}, {"site": "Bi4", "mean": 4.66, "tensor": [[4.27, 0, -0.23], [0, 4.95, 0], [-0.23, 0, 4.76]]}, {"site": "Bi5", "mean": 4.18, "tensor": [[3.7, 0, 0.38], [0, 5.33, 0], [0.5, 0, 3.5]]}, {"site": "O1", "mean": -2.83, "tensor": [[-1.52, 0, -0.11], [0, -4.12, 0], [-0.32, 0, -2.85]]}, {"site": "O2", "mean": -2.8, "tensor": [[-2.78, 0, 0.63], [0, -2.48, 0], [0.73, 0, -3.15]]}, {"site": "O3", "mean": -2.53, "tensor": [[-2.37, 0, 0.17], [0, -1.69, 0], [0.49, 0, -3.53]]}, {"site": "O4", "mean": -2.87, "tensor": [[-2.96, 0, 0.07], [0, -4.41, 0], [0.16, 0, -1.23]]}, {"site": "O5", "mean": -2.71, "tensor": [[-2.91, 0, 0.3], [0, -2.79, 0], [-0.16, 0, -2.43]]}, {"site": "O6", "mean": -2.97, "tensor": [[-2.38, 0, 0.11], [0, -4.02, 0], [-0.21, 0, -2.5]]}, {"site": "O7", "mean": -2.95, "tensor": [[-2.2, 0, -0.27], [0, -4.3, 0], [-0.01, 0, -2.36]]}, {"site": "I", "mean": -1.83, "tensor": [[-1.96, 0, -0.09], [0, -1.65, 0], [-0.07, 0, -1.88]]}]}, "structure": {"cell": {"a": 18.27, "b": 4.237, "c": 13.215, "beta": 107.83}, "sites": [["Bi", "4i", 0.0271, 0, 0.3598], ["Bi", "4i", 0.0986, 0, 0.1237], ["Bi", "4i", 0.2433, 0, 0.8707], ["Bi", "4i", 0.2952, 0, 0.6334], ["Bi", "4i", 0.3793, 0, 0.4125], ["O", "4i", 0.0914, 0, 0.5222], ["O", "4i", 0.1217, 0, 0.2939], ["O", "4i", 0.1991, 0, 0.7067], ["O", "4i", 0.2135, 0, 0.1205], ["O", "4i", 0.2714, 0, 0.4373], ["O", "4i", 0.3549, 0, 0.8349], ["O", "4i", 0.4352, 0, 0.5907], ["I", "4i", 0.4243, 0, 0.1233]], "relaxed_in": "r²SCAN+rVV10", "starting_structure": "a calculated one from the Materials Project"}, "ground_state": {"method": "r²SCAN+rVV10", "program": "dft", "energy_above_hull_meV_per_atom": 12, "magnetic_order": "none"}, "notes_on_the_results": {"notes": ["Those differ slightly, which adds to the error of any difference between the runs, and can by itself fail a check.", "The field's k-mesh was a little too coarse. So HSE06's response is corrected by two thirds of the change that r²SCAN shows from that mesh to a converged one, since HSE06's electronic permittivity changed by about that share in our tests. Uncorrected, the mean electronic permittivity is 5.47.", "Light that passes straight through the layers has indices of 2.306 and 2.446, which differ by 0.140.", "The structure's stability wasn't tested in HSE06. In r²SCAN+rVV10 a vibration at Γ is imaginary, at 35i cm⁻¹.", "The remaining notes are on the crystal's structure and ground state.", "The crystal lies 12 meV per atom above another structure of this formula, a measured one (COD 8104133) in space group Ibca.", "The ground state's band edges weren't searched for again with spin–orbit coupling, so its gap with that may be too wide."]}, "run_times": {"this_property": ["HSE06 single point (26 atoms, 10 k-points): 33 s on 16 vCPUs (Intel Xeon).", "HSE06 DFPT permittivity and Born charges with their ground state (26 atoms, 10 k-points): 16 min on 32 vCPUs (Intel Xeon).", "r²SCAN DFPT permittivity and Born charges with their ground state (26 atoms, 10 k-points): 60 s on 16 vCPUs (AMD EPYC).", "r²SCAN DFPT permittivity and Born charges with their ground state (26 atoms, 24 k-points, further k-points of its own for the field's response): 3.9 min on 16 vCPUs (Intel Xeon).", "Together these used 10 vCPU-hours."]}}